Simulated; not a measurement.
{"material": "amorphous Zr₀.₈Ta₀.₂O₂.₁ on monolayer WS₂", "family": "amorphous insulators on monolayer channels", "design": {"channel": "WS2", "host": "Zr", "guest": "Ta", "share": 0.2, "nitrogen": 0}, "what": "one periodic stack of amorphous Zr₀.₈Ta₀.₂O₂.₁ and monolayer WS₂, with two interfaces", "formula": "Ta8W12Zr32H8O88S24", "method": "A stack is periodic, with one perfect trigonal prismatic sheet of 12 formula units between the two faces of a film of the insulator. The film was melted and quenched alone by the learned potential PET-MAD, with every mass set to 25 u, and four hydrogens on each face, which extra anions balance (two H₂O in an oxide). Restraints kept it within 21 Å, the anions apart, and each hydrogen on an anion near its face. That potential, with D3's dispersion, laid the sheet on the film and set the stack's height. Then r²SCAN+rVV10 relaxed its atoms for up to about eight steps at Γ, and r²SCAN at one other k-point lined up the sheet and the film's middle by the potentials at their atoms. The insulator's edges are medians over 6 cells of the glass alone, which PET-MAD quenched and r²SCAN relaxed. They are from PBE0 with 1/ε∞ of exact exchange, in one snapshot of PET-MAD's zero-point and 300 K vibrations. The sheet is cut from the 2H crystal, as r²SCAN+rVV10 relaxes that. Its edges are the free sheet's in HSE06, each moved as spin–orbit coupling moves r²SCAN's. The code is our DFT code, but for the crystal, the spin–orbit shifts and the glass's ε∞, which are VASP's.", "check_against_measurements": {"summary": "This method failed its check, against 20 barriers for holes by photoemission on MoS₂ and WS₂ of one or more layers. A change of insulator was 1.31 eV off (root mean square), where 0.5 was allowed and predicting no change gives 1.28. The values were 1.0 eV off, and the worst, one each of TiO₂ and ZnO, 2.5 eV. Three changes of channel on silica were 0.95 eV off, against 0.57. Six conduction edges by internal photoemission were from 0.4 eV too low to 1.4 eV too high. These figures are from before hydrogen was tethered to the anions in the melt. The channel's gap, which the barrier for electrons subtracts, is unchecked, as are the density, the permittivity and the bonds.", "properties": {}}, "caveats": ["The barriers rest on the dipoles of the film's faces, which the potential and the assumed amount of hydrogen set, and the standard errors leave that out. The potential feels no long-range field, and nothing keeps a film unpolarised. So a stack's barriers are for the film's middle, between faces whose own can differ by 2 eV. An insulator that is grown on a sheet may meet it quite differently, and its screening of the sheet's gap isn't included.", "A stack has a gap if r²SCAN gives it over 0.3 eV at its one k-point. The others are averaged in, and the mean is unsound if they are the majority.", "By our own rule, a cell is partly crystallised if its cations' strongest Bragg peak is over half a perfect crystal's. Glassy ones have 0.15 to 0.4 of it, and some lie between.", "The hybrid's gaps of these glasses can miss those of real films by about 2 eV either way. Silica's is 9.9 eV against a measured 8.9 (Afanas'ev and Stesmans, 2000).", "The quick quench leaves defects in some films, such as molecules of water, or silicon with under four anions."], "against_photoemission": "This very pair wasn't compared. In the check's ZrO₂ on monolayer WS₂, the barrier for holes is 0.57 eV below one group's measured value. This design may miss by another amount.", "this_stack": {"electron_barrier_ev": 1.527, "hole_barrier_ev": 1.932, "r2scan_gap_at_one_k_point_ev": 2.454}, "mean_of_all_stacks": {"electron_barrier_ev": 1.223, "hole_barrier_ev": 2.236, "percent_with_a_gap": 100.0}, "partly_crystallised": false, "strongest_bragg_peak_of_the_cations": 0.226, "closest_pair_across_without_hydrogen": {"atoms": "S–O", "angstrom": 3.05}, "hydrogens_on_no_anion": 0, "oxygens_with_two_or_more_hydrogens": 2, "quench_ps": 13.8, "structure_from_learned_potential": {"lattice_angstrom": [[10.97, 0.0, 0.0], [-5.485, 9.5, 0.0], [0.0, 0.0, 25.885]], "sites_fractional": [["W", 0.143, 0.6621, 0.0585], ["S", 0.8096, 0.3274, 0.9979], ["S", 0.809, 0.3293, 0.1176], ["W", 0.3094, 0.9947, 0.0581], ["S", 0.977, 0.6627, 0.998], ["S", 0.9751, 0.6614, 0.1182], ["W", 0.143, 0.1612, 0.058], ["S", 0.8104, 0.8285, 0.9973], ["S", 0.8076, 0.8259, 0.1175], ["W", 0.3105, 0.4945, 0.058], ["S", 0.9763, 0.1615, 0.9978], ["S", 0.9762, 0.161, 0.1185], ["W", 0.4765, 0.828, 0.0582], ["S", 0.1427, 0.4946, 0.9987], ["S", 0.1429, 0.4948, 0.1184], ["W", 0.4752, 0.3272, 0.0572], ["S", 0.1429, 0.9944, 0.9976], ["S", 0.1425, 0.9945, 0.1186], ["W", 0.6418, 0.6606, 0.0569], ["S", 0.3086, 0.3277, 0.9972], ["S", 0.3101, 0.3281, 0.1183], ["W", 0.8093, 0.9945, 0.058], ["S", 0.4754, 0.6616, 0.9971], ["S", 0.4771, 0.6614, 0.1183], ["W", 0.6422, 0.1606, 0.0582], ["S", 0.3094, 0.8276, 0.9979], ["S", 0.3098, 0.8284, 0.1186], ["W", 0.8094, 0.4953, 0.0575], ["S", 0.4765, 0.1605, 0.9975], ["S", 0.476, 0.1619, 0.1182], ["W", 0.9763, 0.8284, 0.0581], ["S", 0.6431, 0.4941, 0.9966], ["S", 0.6415, 0.4938, 0.1168], ["W", 0.9761, 0.3272, 0.0583], ["S", 0.6431, 0.995, 0.9979], ["S", 0.6434, 0.9955, 0.1187], ["O", 0.1027, 0.1178, 0.3441], ["Zr", 0.7762, 0.5308, 0.7517], ["O", 0.2614, 0.0982, 0.4304], ["O", 0.7235, 0.5373, 0.225], ["O", 0.0497, 0.8593, 0.6364], ["O", 0.9994, 0.5898, 0.2421], ["Zr", 0.3552, 0.8896, 0.7727], ["O", 0.9019, 0.7215, 0.3041], ["Zr", 0.0153, 0.2191, 0.3846], ["Zr", 0.8156, 0.5667, 0.3595], ["O", 0.8427, 0.4308, 0.4105], ["O", 0.0996, 0.0777, 0.7391], ["Zr", 0.05, 0.6852, 0.6658], ["O", 0.9915, 0.0227, 0.5979], ["Ta", 0.4933, 0.5028, 0.4206], ["O", 0.5082, 0.2238, 0.3342], ["Zr", 0.6496, 0.4706, 0.5749], ["Zr", 0.8956, 0.9918, 0.7742], ["O", 0.6503, 0.3447, 0.6373], ["Zr", 0.5606, 0.712, 0.5497], ["O", 0.9087, 0.3318, 0.5665], ["O", 0.2454, 0.1555, 0.5313], ["O", 0.0503, 0.6125, 0.3448], ["Zr", 0.6664, 0.1501, 0.7745], ["Zr", 0.9616, 0.9023, 0.3509], ["O", 0.8855, 0.8814, 0.2292], ["Zr", 0.4103, 0.9054, 0.4534], ["O", 0.4145, 0.7148, 0.6058], ["O", 0.0897, 0.4642, 0.7965], ["O", 0.3483, 0.357, 0.3645], ["O", 0.2299, 0.7538, 0.8327], ["O", 0.4633, 0.8235, 0.5152], ["O", 0.7321, 0.8134, 0.7888], ["O", 0.5018, 0.6104, 0.4785], ["O", 0.1749, 0.2977, 0.602], ["Zr", 0.0586, 0.5178, 0.4236], ["O", 0.1657, 0.7379, 0.5859], ["O", 0.3561, 0.3521, 0.4713], ["O", 0.8606, 0.6875, 0.693], ["Zr", 0.2397, 0.4407, 0.759], ["O", 0.2029, 0.5037, 0.5473], ["O", 0.7806, 0.3785, 0.3141], ["O", 0.1087, 0.426, 0.3635], ["Zr", 0.8429, 0.8204, 0.638], ["O", 0.8753, 0.9866, 0.6947], ["O", 0.8821, 0.1739, 0.6413], ["Zr", 0.2846, 0.5041, 0.6274], ["O", 0.9256, 0.6386, 0.8072], ["O", 0.2382, 0.7234, 0.4191], ["O", 0.8186, 0.1709, 0.4136], ["O", 0.1218, 0.3292, 0.7015], ["Ta", 0.0597, 0.5942, 0.8313], ["O", 0.3224, 0.0126, 0.6117], ["O", 0.0075, 0.5242, 0.8981], ["O", 0.7044, 0.3424, 0.7855], ["O", 0.9524, 0.7587, 0.4048], ["O", 0.7455, 0.5303, 0.5089], ["Zr", 0.1883, 0.3134, 0.5167], ["Ta", 0.294, 0.1549, 0.7513], ["Zr", 0.8499, 0.3491, 0.6479], ["O", 0.837, 0.1278, 0.7884], ["O", 0.7567, 0.8396, 0.3315], ["O", 0.5261, 0.6636, 0.2708], ["Zr", 0.7325, 0.7027, 0.2616], ["Zr", 0.1453, 0.9639, 0.5651], ["Zr", 0.6597, 0.2326, 0.3881], ["O", 0.5809, 0.8917, 0.4144], ["O", 0.5503, 0.0213, 0.6199], ["O", 0.3106, 0.3134, 0.7861], ["O", 0.2255, 0.4697, 0.2754], ["Ta", 0.7533, 0.9885, 0.4502], ["Zr", 0.8673, 0.1149, 0.563], ["O", 0.3681, 0.9685, 0.3819], ["O", 0.4122, 0.3569, 0.2615], ["O", 0.3686, 0.5578, 0.702], ["O", 0.6934, 0.1774, 0.6946], ["O", 0.5379, 0.3367, 0.4267], ["O", 0.9214, 0.3068, 0.2277], ["O", 0.3919, 0.6452, 0.7951], ["O", 0.5156, 0.0143, 0.8188], ["O", 0.026, 0.5831, 0.4933], ["O", 0.5404, 0.9029, 0.7299], ["O", 0.7457, 0.834, 0.4921], ["O", 0.3548, 0.7812, 0.3094], ["Zr", 0.5727, 0.846, 0.3247], ["O", 0.1657, 0.9268, 0.3253], ["Zr", 0.4848, 0.1516, 0.6541], ["O", 0.3107, 0.199, 0.678], ["O", 0.538, 0.1239, 0.452], ["O", 0.9241, 0.2245, 0.3154], ["O", 0.7187, 0.0644, 0.5089], ["Ta", 0.4124, 0.2016, 0.4822], ["Zr", 0.7342, 0.1448, 0.269], ["O", 0.0076, 0.9319, 0.8314], ["Zr", 0.38, 0.8722, 0.5774], ["Zr", 0.3057, 0.1388, 0.3587], ["O", 0.3285, 0.9684, 0.5126], ["O", 0.8922, 0.5393, 0.603], ["Zr", 0.0296, 0.4351, 0.2934], ["Ta", 0.3905, 0.4854, 0.3028], ["O", 0.6189, 0.2062, 0.2309], ["Zr", 0.0793, 0.1556, 0.6627], ["O", 0.9135, 0.9984, 0.4131], ["O", 0.0153, 0.8326, 0.516], ["O", 0.4433, 0.1021, 0.7312], ["O", 0.7173, 0.9167, 0.5951], ["Ta", 0.0449, 0.5349, 0.5597], ["Zr", 0.5662, 0.695, 0.7428], ["Ta", 0.2294, 0.8009, 0.3496], ["O", 0.6355, 0.5231, 0.3205], ["O", 0.2066, 0.7715, 0.7163], ["O", 0.6938, 0.6045, 0.4149], ["Zr", 0.8424, 0.7178, 0.4771], ["O", 0.6338, 0.0673, 0.3375], ["O", 0.102, 0.369, 0.4526], ["O", 0.2488, 0.9998, 0.7953], ["O", 0.4623, 0.6154, 0.3676], ["O", 0.0989, 0.5156, 0.6385], ["O", 0.998, 0.1456, 0.5066], ["O", 0.9088, 0.4852, 0.7068], ["O", 0.6496, 0.7695, 0.6753], ["O", 0.4698, 0.5106, 0.5832], ["Zr", 0.6768, 0.9787, 0.6671], ["O", 0.7347, 0.6911, 0.5799], ["Zr", 0.6022, 0.3577, 0.267], ["O", 0.5217, 0.2793, 0.5434], ["O", 0.5986, 0.5339, 0.7495], ["O", 0.661, 0.9438, 0.2572], ["H", 0.8628, 0.9513, 0.218], ["H", 0.9046, 0.3421, 0.1959], ["H", 0.909, 0.5524, 0.2238], ["H", 0.9933, 0.6605, 0.2639], ["H", 0.4035, 0.6671, 0.8314], ["H", 0.9545, 0.8312, 0.8375], ["H", 0.055, 0.508, 0.9268], ["H", 0.1063, 0.9533, 0.8204]]}, "structure_after_r2scan": {"lattice_angstrom": [[10.97, 0.0, 0.0], [-5.485, 9.5, 0.0], [0.0, 0.0, 25.885]], "sites_fractional": [["W", 0.0575, 0.6328, 0.0623], ["S", 0.7228, 0.2977, 0.0017], ["S", 0.7258, 0.3002, 0.1229], ["W", 0.2245, 0.9655, 0.0634], ["S", 0.891, 0.6324, 0.0015], ["S", 0.8914, 0.6319, 0.1227], ["W", 0.0576, 0.1318, 0.0629], ["S", 0.7239, 0.7982, 0.0026], ["S", 0.7242, 0.797, 0.1242], ["W", 0.2258, 0.4649, 0.0628], ["S", 0.8897, 0.1293, 0.0021], ["S", 0.8905, 0.1313, 0.1234], ["W", 0.3908, 0.7984, 0.0635], ["S", 0.0582, 0.4641, 0.0028], ["S", 0.0571, 0.4651, 0.122], ["W", 0.3901, 0.2977, 0.0627], ["S", 0.0582, 0.9653, 0.0024], ["S", 0.0575, 0.9656, 0.1239], ["W", 0.5572, 0.6315, 0.0631], ["S", 0.2242, 0.298, 0.002], ["S", 0.2241, 0.2983, 0.1239], ["W", 0.7236, 0.9641, 0.0634], ["S", 0.3914, 0.6326, 0.0024], ["S", 0.3907, 0.6312, 0.1241], ["W", 0.5578, 0.1321, 0.0631], ["S", 0.2259, 0.8005, 0.0028], ["S", 0.2233, 0.798, 0.1239], ["W", 0.7244, 0.4655, 0.0623], ["S", 0.3909, 0.1312, 0.0024], ["S", 0.3913, 0.1324, 0.1239], ["W", 0.8912, 0.7986, 0.0629], ["S", 0.5566, 0.4652, 0.002], ["S", 0.5569, 0.4638, 0.1229], ["W", 0.8892, 0.2966, 0.0621], ["S", 0.5574, 0.9647, 0.0028], ["S", 0.5575, 0.9656, 0.1241], ["O", 0.1248, 0.124, 0.344], ["Zr", 0.8165, 0.5555, 0.7528], ["O", 0.2881, 0.118, 0.4332], ["O", 0.7279, 0.5343, 0.224], ["O", 0.0426, 0.8324, 0.6191], ["O", 0.9998, 0.5692, 0.2383], ["Zr", 0.4019, 0.9278, 0.7597], ["O", 0.9162, 0.7116, 0.299], ["Zr", 0.0358, 0.22, 0.3864], ["Zr", 0.8347, 0.57, 0.3572], ["O", 0.8657, 0.436, 0.4087], ["O", 0.1177, 0.068, 0.7278], ["Zr", 0.0732, 0.6933, 0.6618], ["O", 0.008, 0.0268, 0.5976], ["Ta", 0.517, 0.5104, 0.4209], ["O", 0.5271, 0.2285, 0.3367], ["Zr", 0.7071, 0.4855, 0.5723], ["Zr", 0.9229, 0.9912, 0.772], ["O", 0.6861, 0.348, 0.6383], ["Zr", 0.5795, 0.7202, 0.549], ["O", 0.9273, 0.3335, 0.5622], ["O", 0.276, 0.1745, 0.5352], ["O", 0.0705, 0.6123, 0.3423], ["Zr", 0.7558, 0.2002, 0.781], ["Zr", 0.977, 0.9085, 0.3394], ["O", 0.9312, 0.9126, 0.2548], ["Zr", 0.4266, 0.9122, 0.4534], ["O", 0.4428, 0.7356, 0.6081], ["O", 0.1078, 0.4825, 0.801], ["O", 0.3707, 0.3621, 0.3668], ["O", 0.2923, 0.7817, 0.8183], ["O", 0.4748, 0.827, 0.5152], ["O", 0.7509, 0.8152, 0.7831], ["O", 0.5294, 0.6262, 0.4762], ["O", 0.1848, 0.3114, 0.6016], ["Zr", 0.081, 0.5223, 0.4227], ["O", 0.189, 0.7338, 0.5833], ["O", 0.3872, 0.3671, 0.4743], ["O", 0.9014, 0.7169, 0.6963], ["Zr", 0.2411, 0.4378, 0.7596], ["O", 0.228, 0.5162, 0.5449], ["O", 0.7929, 0.3771, 0.3138], ["O", 0.1306, 0.4258, 0.364], ["Zr", 0.8594, 0.8285, 0.6385], ["O", 0.8822, 0.9928, 0.6939], ["O", 0.8986, 0.175, 0.6353], ["Zr", 0.3161, 0.5225, 0.6237], ["O", 0.978, 0.6815, 0.8039], ["O", 0.2556, 0.7283, 0.4183], ["O", 0.8388, 0.1732, 0.4148], ["O", 0.096, 0.3131, 0.7105], ["Ta", 0.1129, 0.639, 0.8287], ["O", 0.3177, 0.0063, 0.6085], ["O", 0.0859, 0.6176, 0.8998], ["O", 0.7803, 0.3867, 0.7953], ["O", 0.9758, 0.7644, 0.3965], ["O", 0.7807, 0.5518, 0.5048], ["Zr", 0.2137, 0.3247, 0.5172], ["Ta", 0.3136, 0.1649, 0.7414], ["Zr", 0.8797, 0.3519, 0.6501], ["O", 0.898, 0.1404, 0.8002], ["O", 0.7588, 0.821, 0.334], ["O", 0.5382, 0.6606, 0.2695], ["Zr", 0.7435, 0.7008, 0.2618], ["Zr", 0.1544, 0.9722, 0.5588], ["Zr", 0.6836, 0.2388, 0.3882], ["O", 0.5937, 0.8911, 0.4134], ["O", 0.5629, 0.0402, 0.6217], ["O", 0.3181, 0.312, 0.7799], ["O", 0.243, 0.4686, 0.2753], ["Ta", 0.7685, 0.9863, 0.4471], ["Zr", 0.8852, 0.1176, 0.5588], ["O", 0.3776, 0.973, 0.3832], ["O", 0.4215, 0.3471, 0.2642], ["O", 0.3713, 0.5447, 0.701], ["O", 0.7513, 0.1834, 0.704], ["O", 0.5673, 0.3494, 0.4302], ["O", 0.9386, 0.306, 0.2295], ["O", 0.4167, 0.6146, 0.7996], ["O", 0.5709, 0.0581, 0.8032], ["O", 0.043, 0.5849, 0.4915], ["O", 0.538, 0.8743, 0.7234], ["O", 0.774, 0.8437, 0.4928], ["O", 0.3712, 0.788, 0.3097], ["Zr", 0.586, 0.8431, 0.3255], ["O", 0.1843, 0.9314, 0.3217], ["Zr", 0.4828, 0.1809, 0.6366], ["O", 0.3264, 0.2263, 0.6681], ["O", 0.5589, 0.1309, 0.4512], ["O", 0.9411, 0.224, 0.3173], ["O", 0.7335, 0.0623, 0.5059], ["Ta", 0.4397, 0.2132, 0.4843], ["Zr", 0.7509, 0.1447, 0.2698], ["O", 0.0447, 0.9425, 0.8266], ["Zr", 0.3972, 0.8825, 0.5779], ["Zr", 0.3237, 0.1405, 0.3602], ["O", 0.3561, 0.9874, 0.512], ["O", 0.9102, 0.5406, 0.5996], ["Zr", 0.0494, 0.434, 0.2946], ["Ta", 0.4073, 0.4838, 0.3038], ["O", 0.6275, 0.1992, 0.2332], ["Zr", 0.0869, 0.1702, 0.6604], ["O", 0.9255, 0.9934, 0.4082], ["O", 0.056, 0.8522, 0.5016], ["O", 0.4547, 0.1174, 0.7128], ["O", 0.7323, 0.9209, 0.5936], ["Ta", 0.065, 0.5348, 0.5569], ["Zr", 0.579, 0.6851, 0.7402], ["Ta", 0.2427, 0.8049, 0.3487], ["O", 0.6492, 0.5268, 0.3186], ["O", 0.234, 0.7989, 0.7074], ["O", 0.717, 0.613, 0.4119], ["Zr", 0.8739, 0.7365, 0.4686], ["O", 0.6513, 0.0693, 0.3381], ["O", 0.1246, 0.3746, 0.453], ["O", 0.2889, 0.0271, 0.79], ["O", 0.4788, 0.6185, 0.3669], ["O", 0.1104, 0.5137, 0.6372], ["O", 0.0252, 0.1492, 0.5053], ["O", 0.9337, 0.5012, 0.7054], ["O", 0.6634, 0.7678, 0.6733], ["O", 0.4704, 0.5207, 0.58], ["Zr", 0.6817, 0.9772, 0.6654], ["O", 0.7417, 0.6843, 0.5845], ["Zr", 0.6129, 0.3534, 0.2677], ["O", 0.5456, 0.285, 0.5507], ["O", 0.6273, 0.5332, 0.743], ["O", 0.6835, 0.9435, 0.2588], ["H", 0.9166, 0.9872, 0.242], ["H", 0.9471, 0.3677, 0.2006], ["H", 0.9041, 0.5353, 0.2242], ["H", 0.008, 0.65, 0.2583], ["H", 0.4273, 0.6791, 0.8269], ["H", 0.0034, 0.8392, 0.8269], ["H", 0.0929, 0.5612, 0.9274], ["H", 0.1477, 0.9778, 0.8166]]}, "definitions": "The barrier for holes is the channel's valence edge less the insulator's, and that for electrons is the insulator's conduction edge less the channel's. By our own rule, the glass's valence edge passes over one filled level for every 20 anions, which in oxides usually puts it 0.2 to 0.7 eV under the highest, and with nitrogen can put it further. Its conduction edge passes over up to as many empty levels that are spread over fewer than ten atoms.", "run_times": ["r²SCAN and HSE06 on the channel in our DFT code, 2 runs (3 to 12 atoms): 22 to 28 s each on 16 vCPUs (AMD EPYC, Intel Xeon).", "melt, quench and vibrations of the glass with PET-MAD, 6 runs (93 atoms): 1,764 to 1,951 s each on 4 vCPUs (AMD EPYC).", "r²SCAN relaxation of the glass in our DFT code, 6 runs (93 atoms): 109 to 373 s each on 16 vCPUs (AMD EPYC, Intel Xeon).", "levels of the glass in our DFT code, once with HSE06 and twice with dielectric-dependent PBE0, 6 runs (93 atoms): 173 to 375 s each on 16 vCPUs (AMD EPYC).", "melt and quench of the film with PET-MAD, 16 runs (136 atoms): 1,076 to 2,406 s each on 4 vCPUs (AMD EPYC, Intel Xeon).", "relaxation of the sheet on the film with PET-MAD and D3, 16 runs (172 atoms): 397 to 988 s each on 4 vCPUs (AMD EPYC).", "r²SCAN+rVV10 relaxation of the stack in our DFT code, 16 runs (172 atoms): 67 to 182 s each on 16 vCPUs (AMD EPYC, Intel Xeon)."]}